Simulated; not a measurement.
{"title": "Selective deposition: binding and first reactions of aniline on bare Ru(10-10)", "notation": "A star marks what is bound to the surface.", "series": [{"series": "Selective deposition: aniline on each surface", "what_changes": "the surface"}, {"series": "Selective deposition: each inhibitor on bare Ru(10-10)", "what_changes": "the inhibitor"}], "method": {"slab": "The slab was cut from the bulk crystal, with 8 atomic layers. The lowest 4 are held at the bulk's places. For this record DFT relaxed all but the 32 held atoms of the slab's 64 (Ru₆₄), in a periodic cell of 10.79 by 10.07 Å at 122° (0.92 nm²) that is 27.5 Å high.", "dft": "Plane-wave PAW DFT, with a cutoff of 510 eV (around which the plane waves fade out), a 3×3 mesh of k-points centred on Γ, Gaussian smearing of 0.2 eV and a dipole correction. Each gas is one molecule in a box, at the same cutoff. Structures were converged on r²SCAN+rVV10's own forces, to 0.03 eV/Å unless a doubt says otherwise, by our optimiser, in which a learned potential only chooses the next point. Each energy is then a single point with a search for lower electronic states, magnetic ones included. That search keeps the slab's magnetic order. The values in optB88-vdW, rev-vdW-DF2 and RPBE are such single points on r²SCAN+rVV10's structures, and not those methods' own minima or saddles. RPBE has no dispersion term, so can put a state that dispersion binds, as it does a large adsorbed molecule, far too high.", "search_for_poses": "Poses of the whole molecule were proposed by the learned potential PET-MAD-S 1.6.0 and another learned potential, from 240 starts and by brief heating. DFT relaxed 6 of the lowest. The bound state is the lowest that stayed whole, of those and of the reactions' own starts, and a lower one may exist.", "search_for_reactions": "The sorts of reaction were chosen by rule, from the molecule's groups and the face's sites. Each was searched with the potential PET-MAD (PET-MAD-S 1.6, learned from r²SCAN without spin), with D3(BJ) added, from many docked starts at a few sites of each kind and from the lowest poses, by climbing from half-made bonds and by driving them. DFT followed the likeliest paths of the likeliest sorts, going by their tops and by how firmly their products are held. A product is its own path's, and a lower one may lie at another site. A saddle has a negative curvature in DFT, and was followed down on both sides. No barrier was searched for between the gas, the bound state and a path's own start. A lower path, or another reaction altogether, may exist.", "states": "All of these are r²SCAN+rVV10's, unless a key names another method. An atom's number is its place in the cell, and a bonded neighbour is any atom within about 1.3 times the sum of the covalent radii, which at a saddle can be a mere contact. Energies count from the surface before the step, with any arriving gas far away. An imaginary wavenumber is from DFT's curvature along a direction that the optimiser's model gave, so its size is a lower limit. Atoms' moments are Hirshfeld's. Where a molecule has no bound empty level, its LUMO is a state of its box. A d band's centre is taken from 10 eV below the Fermi level to 5 eV above. The dipole is the whole cell's, and is positive where its positive end is on top. Lists of vibrations hold the other atoms still, and so can give a smaller imaginary one. Positions are those of the molecule and the atoms that hold it, with the vacuum along +z."}, "known_errors": ["This method's transition states missed our check against measurements: r²SCAN+rVV10 put 18 of 19, mostly of small molecules on silicon and metals, lower against the gas than experiments do, and was off by 0.38 eV on average (76% of their mean size, or 3.7 decades in a rate at 250 °C), and rev-vdW-DF2 by 0.30 eV (59%). A second check judged r²SCAN+rVV10's mean errors by pass marks that we fixed beforehand. Its measurements are mostly of small molecules, and its desorptions mostly of weakly bound ones, near 200 K. The 55 free-energy barriers to desorption from metals were 22% off, mostly too high, which passes, but is no better than guessing one value for all (rev-vdW-DF2 was 30% off, mostly too low, and misses). Without Au and Ag r²SCAN+rVV10's error is 32%, which would miss. The 31 on bare oxides and graphite were 18% off, which passes (rev-vdW-DF2 was 29% off, and misses). The 20 prefactors of desorption were 1.5 decades off, mostly too high, which only just passes, but is no better than guessing one value for all. The 16 free-energy barriers to a first reaction on metals were 26% off, mostly too low, which misses (rev-vdW-DF2 was 26% off, mostly too low, and misses). The 14 free-energy barriers to a layer's decomposition on metals were 51% off, mostly too high, which misses, and is no better than guessing one value for all (rev-vdW-DF2 was 50% off, and misses). The worst was four times too high, in a perfect layer that left its fragments no free site, and 3 more layers gave no value. The 10 chances that a precursor reacts at a collision were 4.2 decades off, too high in 8, which misses, and is no better than guessing one value for all (rev-vdW-DF2 was 4.0 decades off, too high in 8, and misses). About half of those references are our estimates from the dose that saturates a face, whereas the calculation is for its best site. The 12 chances that H₂ or CH₄ reacts at a collision with a metal were 1.6 decades off, too high in 12, which passes (rev-vdW-DF2 was 1.0 decades off, too high in 10, and passes). The 43 full layers' densities were 27% off, which misses. On metals the outcome was right for 42 of 43 molecules that react on heating, and 18 of 27 that leave whole, which misses. Another 5 of its slowest cases hadn't ended. No rate was checked for a precursor of Mo, Ru or Hf, on a native oxide, or for any precursor on a layer.", "In r²SCAN+rVV10, 39 bound states moved by 0.02 eV on average (1% of the binding), and by 0.2 eV at most. The tops of 34 fastest reactions moved by 0.11 eV (11% of the barrier): four were lower by 0.1 to 0.5 eV, and three were higher, the worst by 0.8 and 1.2 eV. Once a slower reaction's top fell by 0.5 eV, which made it the fastest. Both searches share their potentials and their rules for sites, so they can miss the same path.", "Outside the rates, energies are electronic ones, extrapolated to no smearing, with no zero-point, thermal or entropy terms and no spin–orbit coupling. They hold for this slab and coverage, and the slab's size wasn't varied for this case.", "The face is one ideal slab, without steps, defects or impurities other than any that its description names, and it carries one such molecule in each cell.", "These are calculated steps on ideal slabs, and no forecast of whether or where a film grows, even where the methods agree. A rule that we built on such steps called 22 of 50 published cases of selective deposition rightly (44%), where always saying “no selectivity” gets 25."], "doubts": ["Some of these results are doubtful; see the notes after them."], "binding": {"value": {"quantity": "adsorption energy, which is negative where it binds. With its sign turned it's the barrier to desorption, if none lies in the way of adsorption", "eV": {"r²SCAN+rVV10": -3.16, "optB88-vdW": -2.62, "rev-vdW-DF2": -2.88, "RPBE": -0.76}, "agreement": "The slab's 3 methods with dispersion agree on the sign, and span 0.54 eV, or 17% of r²SCAN+rVV10's value. RPBE, without dispersion, has the same sign as r²SCAN+rVV10."}, "relaxed_poses_above_the_lowest_in_r²SCAN+rVV10_eV": "0.00, 0.00, 0.00, 0.23, 0.25, 0.39. These are the relaxations' own energies, before any search for a lower magnetic state.", "held_by": "6 bonds between its C and the face's Ru and 1 bond between its N and the face's Ru", "shortest_distances_Å": {"its C to the face's Ru": 2.14, "its N to the face's Ru": 2.16}, "its_most_stretched_bond": "C–C, by 6%", "states": {"the surface alone": {"bonded_neighbours_Å": {"Ru60": "8 Ru at 2.60 to 2.70", "Ru62": "8 Ru at 2.60 to 2.70"}, "bader_charges_e": {"Ru60": -0.05, "Ru62": -0.04}, "moments_muB": {"cell": 0.0, "Ru60": 0.77, "Ru62": -0.77}, "work_function_eV": 4.86, "d_band_centres_from_the_fermi_level_eV": {"Ru60": -1.68, "Ru62": -1.68}, "cell's_moment_by_method_muB": {"r²SCAN+rVV10": 0.0, "rev-vdW-DF2": 0.0, "optB88-vdW": 0.0, "RPBE": 0.0}, "dipole_e_Å": 0.01}, "the free molecule": {"bonded_neighbours_Å": {"N65": "H72 1.01, H73 1.01, C66 1.39", "C67": "H74 1.08, C68 1.39, C66 1.40", "C70": "H77 1.08, C71 1.39, C69 1.39"}, "bader_charges_e": {"N65": -1.15, "C67": -0.02, "C70": -0.01}, "homo_lumo_gap_eV": {"r²SCAN+rVV10": 4.29}}, "the bound molecule": {"bonded_neighbours_Å": {"Ru60": "C67 2.15, C68 2.22, 8 Ru at 2.59 to 2.78", "Ru62": "C70 2.14, C69 2.18, 8 Ru at 2.59 to 2.78", "N65": "H72 1.02, H73 1.02, C66 1.44, Ru61 2.16", "C67": "H74 1.09, C68 1.43, C66 1.45, Ru60 2.15", "C70": "H77 1.09, C69 1.44, C71 1.47, Ru62 2.14"}, "bader_charges_e": {"Ru60": 0.12, "Ru62": 0.14, "N65": -1.11, "C67": -0.12, "C70": -0.12, "sum over the atoms from the gas": -0.43}, "moments_muB": {"cell": -0.3, "Ru60": 0.09, "Ru62": -0.07, "N65": 0.0, "C67": 0.0, "C70": 0.0}, "work_function_eV": 3.44, "dipole_e_Å": 0.73}}, "vibrations": {"method": "r²SCAN+rVV10, harmonic, with imaginary wavenumbers written as negative", "moving_atoms": "C6H7N", "zero_point_energy_less_the_reactants_eV": -0.05, "wavenumbers_per_cm": [3514, 3423, 3164, 3150, 3125, 3120, 2772, 1601, 1469, 1441, 1397, 1381, 1347, 1282, 1165, 1141, 1108, 1094, 993, 977, 941, 924, 858, 854, 824, 775, 753, 734, 611, 571, 555, 506, 490, 450, 425, 376, 332, 301, 232, 133, 115, 87]}, "positions_Å": "Ru55 1.33 5.34 13.14; Ru60 -0.03 3.16 13.79; Ru61 -0.05 7.51 13.73; Ru62 2.75 3.18 13.74; N65 -0.04 6.62 15.69; C66 0.67 5.40 15.46; C67 -0.01 4.14 15.71; C68 0.77 2.94 15.86; C69 2.22 3.02 15.85; C70 2.87 4.27 15.58; C71 2.08 5.48 15.34; H72 -1.00 6.45 15.98; H73 0.43 7.23 16.36; H74 -1.00 4.20 16.14; H75 0.31 2.08 16.31; H76 2.77 2.22 16.33; H77 3.89 4.43 15.93; H78 2.55 6.44 15.64"}, "notes_on_the_binding": ["In optB88-vdW the atoms' moments differ much from r²SCAN+rVV10's in the surface alone and the bound molecule.", "In rev-vdW-DF2 the atoms' moments differ much from r²SCAN+rVV10's in the surface alone and the bound molecule.", "In RPBE the atoms' moments differ much from r²SCAN+rVV10's in the surface alone and the bound molecule."], "reactions": [{"sort": "scission of one of its C–H bonds", "equation": "aniline → C₆H₆N* + H*, by C–H scission", "reacting_bonds": {"where_the_path's_search_began": "at a C bonded to two C and one H, with the molecule's H brought to a Ru atom bonded to eight Ru, and its C to a Ru atom bonded to ten Ru", "bonds_to_break": ["C71–H78"], "pairs_that_the_search_drew_together": ["H78–Ru63", "C71–Ru55"]}, "outcome": "One saddle was found on the path.", "values": [{"quantity": "barrier, from the bound molecule to the highest saddle", "eV": {"r²SCAN+rVV10": 0.29, "optB88-vdW": 0.36, "rev-vdW-DF2": 0.27, "RPBE": 0.35}, "agreement": "The slab's 3 methods with dispersion span 0.09 eV, or 31% of r²SCAN+rVV10's value."}, {"quantity": "energy of the highest saddle, from the reactants apart", "eV": {"r²SCAN+rVV10": -2.87, "optB88-vdW": -2.25, "rev-vdW-DF2": -2.6, "RPBE": -0.41}, "agreement": "The slab's 3 methods with dispersion agree on the sign, and span 0.62 eV, or 22% of r²SCAN+rVV10's value. RPBE, without dispersion, has the same sign as r²SCAN+rVV10."}, {"quantity": "reaction energy with all the products on the surface, from the reactants apart", "eV": {"r²SCAN+rVV10": -3.59, "optB88-vdW": -2.94, "rev-vdW-DF2": -3.28, "RPBE": -1.1}, "agreement": "The slab's 3 methods with dispersion agree on the sign, and span 0.65 eV, or 18% of r²SCAN+rVV10's value. RPBE, without dispersion, has the same sign as r²SCAN+rVV10."}], "notes": ["In optB88-vdW the atoms' moments differ much from r²SCAN+rVV10's in the surface before the step, the path's start, the saddle and the path's end.", "In rev-vdW-DF2 the atoms' moments differ much from r²SCAN+rVV10's in the surface before the step, the path's start, the saddle and the path's end.", "In RPBE the atoms' moments differ much from r²SCAN+rVV10's in the surface before the step, the path's start, the saddle and the path's end."], "states": [{"state": "the path's start", "is": "a minimum", "energy_eV": -3.16, "lengths_Å": {"C71–H78": 1.11, "H78–Ru63": 2.18, "C71–Ru55": 2.32}, "bonded_neighbours_Å": {"Ru55": "C71 2.32, C66 2.39, 10 Ru at 2.60 to 2.80", "Ru63": "8 Ru at 2.60 to 2.80", "C71": "H78 1.11, C66 1.42, C70 1.47, Ru55 2.32", "H78": "C71 1.11"}, "bader_charges_e": {"Ru55": 0.1, "Ru63": -0.05, "C71": -0.13, "H78": 0.0, "sum over the atoms from the gas": -0.43}, "moments_muB": {"cell": -0.3, "Ru55": -0.03, "Ru63": -0.43, "C71": 0.0, "H78": -0.01}, "work_function_eV": 3.44, "dipole_e_Å": 0.73, "other_bonds_since_the_reactants": "Ru55–C66, Ru60–C67, Ru60–C68, Ru61–N65, Ru62–C69 and Ru62–C70 formed"}, {"state": "the saddle", "is": "a saddle", "energy_eV": -2.87, "lengths_Å": {"C71–H78": 1.51, "H78–Ru63": 1.71, "C71–Ru55": 2.26}, "imaginary_wavenumber_per_cm": 928, "bonded_neighbours_Å": {"Ru55": "C71 2.26, C66 2.32, 10 Ru at 2.58 to 2.83", "Ru63": "H78 1.71, C71 2.09, 8 Ru at 2.58 to 2.78", "C71": "C66 1.43, C70 1.47, Ru63 2.09, Ru55 2.26", "H78": "Ru63 1.71"}, "bader_charges_e": {"Ru55": 0.14, "Ru63": 0.07, "C71": -0.21, "H78": -0.07, "sum over the atoms from the gas": -0.61}, "moments_muB": {"cell": 0.31, "Ru55": 0.0, "Ru63": -0.07, "C71": 0.0, "H78": 0.0}, "work_function_eV": 3.51, "dipole_e_Å": 0.7, "other_bonds_since_the_reactants": "Ru55–C66, Ru60–C67, Ru60–C68, Ru61–N65, Ru62–C69 and Ru62–C70 formed"}, {"state": "the path's end", "is": "a minimum", "energy_eV": -3.59, "lengths_Å": {"C71–H78": 2.75, "H78–Ru63": 1.77, "C71–Ru55": 2.2}, "bonded_neighbours_Å": {"Ru55": "C71 2.20, C66 2.32, 10 Ru at 2.60 to 2.80", "Ru63": "H78 1.77, C71 2.11, 8 Ru at 2.60 to 2.78", "C71": "C66 1.43, C70 1.47, Ru63 2.11, Ru55 2.20", "H78": "Ru63 1.77, Ru57 1.86"}, "bader_charges_e": {"Ru55": 0.14, "Ru63": 0.2, "C71": -0.26, "H78": -0.28, "sum over the atoms from the gas": -0.9}, "moments_muB": {"cell": 0.18, "Ru55": 0.01, "Ru63": -0.12, "C71": 0.0, "H78": 0.0}, "work_function_eV": 3.6, "dipole_e_Å": 0.65, "other_bonds_since_the_reactants": "Ru55–C66, Ru57–H78, Ru60–C67, Ru60–C68, Ru61–N65, Ru62–C69, Ru62–C70 and Ru63–C71 formed"}], "vibrations_at_its_top": {"method": "r²SCAN+rVV10, harmonic, with imaginary wavenumbers written as negative", "moving_atoms": "C6H7NRu", "zero_point_energy_less_the_reactants_eV": -0.19, "wavenumbers_per_cm": [3513, 3417, 3171, 3157, 3110, 3105, 1686, 1587, 1431, 1413, 1389, 1364, 1331, 1234, 1151, 1132, 1094, 1009, 966, 951, 938, 863, 843, 766, 746, 742, 638, 593, 588, 579, 521, 513, 496, 443, 366, 340, 288, 261, 227, 201, 176, 142, 130, 74, -929]}, "positions_Å": {"the saddle": "Ru55 1.28 5.33 13.07; Ru60 -0.01 3.16 13.81; Ru61 -0.06 7.54 13.70; Ru62 2.77 3.23 13.76; Ru63 2.72 7.34 13.82; N65 0.04 6.67 15.63; C66 0.84 5.51 15.34; C67 0.30 4.20 15.69; C68 1.24 3.13 15.87; C69 2.65 3.38 15.90; C70 3.14 4.64 15.42; C71 2.23 5.74 15.07; H72 -0.88 6.41 15.97; H73 0.50 7.30 16.27; H74 -0.64 4.18 16.24; H75 0.88 2.20 16.30; H76 3.30 2.69 16.42; H77 4.17 4.91 15.65; H78 2.76 7.08 15.51", "the path's end": "Ru55 1.30 5.34 13.07; Ru57 5.41 7.46 13.72; Ru60 -0.01 3.17 13.80; Ru61 -0.06 7.54 13.72; Ru62 2.77 3.21 13.76; Ru63 2.71 7.39 13.84; N65 0.01 6.62 15.63; C66 0.83 5.48 15.34; C67 0.30 4.16 15.69; C68 1.26 3.10 15.86; C69 2.67 3.38 15.89; C70 3.13 4.65 15.41; C71 2.21 5.73 15.04; H72 -0.92 6.36 15.95; H73 0.46 7.25 16.28; H74 -0.62 4.12 16.27; H75 0.92 2.16 16.27; H76 3.33 2.71 16.42; H77 4.16 4.94 15.62; H78 4.04 7.77 14.94"}}, {"sort": "scission of its N–H bond", "equation": "aniline → NHPh* + H*, by N–H scission", "reacting_bonds": {"where_the_path's_search_began": "with the molecule's H brought to a Ru atom bonded to eight Ru, and its N to a Ru atom bonded to eight Ru", "bonds_to_break": ["N65–H72"], "pairs_that_the_search_drew_together": ["H72–Ru59", "N65–Ru61"]}, "outcome": "One saddle was found on the path. The product has a lower form, which a learned potential found and DFT relaxed, and the way to it wasn't calculated. The reaction energy is that form's.", "doubts": ["Some of these results are doubtful; see the notes after them."], "values": [{"quantity": "barrier, from the bound molecule to the highest saddle", "eV": {"r²SCAN+rVV10": 0.91, "optB88-vdW": 0.89, "rev-vdW-DF2": 0.85, "RPBE": 0.9}, "agreement": "The slab's 3 methods with dispersion span 0.06 eV, or 7% of r²SCAN+rVV10's value."}, {"quantity": "energy of the highest saddle, from the reactants apart", "eV": {"r²SCAN+rVV10": -2.24, "optB88-vdW": -1.72, "rev-vdW-DF2": -2.02, "RPBE": 0.13}, "agreement": "The slab's 3 methods with dispersion agree on the sign, and span 0.52 eV, or 23% of r²SCAN+rVV10's value. RPBE, without dispersion, has the opposite sign to r²SCAN+rVV10."}, {"quantity": "reaction energy with all the products on the surface, from the reactants apart", "eV": {"r²SCAN+rVV10": -3.8, "optB88-vdW": -3.17, "rev-vdW-DF2": -3.49, "RPBE": -1.24}, "agreement": "The slab's 3 methods with dispersion agree on the sign, and span 0.63 eV, or 17% of r²SCAN+rVV10's value. RPBE, without dispersion, has the same sign as r²SCAN+rVV10."}], "notes": ["In optB88-vdW the atoms' moments differ much from r²SCAN+rVV10's in the surface before the step, the path's start, the saddle, the path's end and the settled product.", "In rev-vdW-DF2 the atoms' moments differ much from r²SCAN+rVV10's in the surface before the step, the path's start, the saddle, the path's end and the settled product.", "In RPBE the atoms' moments differ much from r²SCAN+rVV10's in the surface before the step, the path's start, the saddle, the path's end and the settled product."], "states": [{"state": "the saddle", "is": "a saddle", "energy_eV": -2.24, "lengths_Å": {"N65–H72": 1.41, "H72–Ru59": 2.05, "N65–Ru61": 2.08}, "imaginary_wavenumber_per_cm": 1327, "bonded_neighbours_Å": {"Ru59": "8 Ru at 2.59 to 2.69", "Ru61": "N65 2.08, 8 Ru at 2.53 to 2.78", "N65": "H73 1.01, C66 1.40, Ru61 2.08", "H72": "Ru53 2.01"}, "bader_charges_e": {"Ru59": -0.07, "Ru61": 0.18, "N65": -1.14, "H72": 0.07, "sum over the atoms from the gas": -0.67}, "moments_muB": {"cell": -0.09, "Ru59": -0.33, "Ru61": 0.16, "N65": 0.0, "H72": 0.0}, "work_function_eV": 3.76, "dipole_e_Å": 0.57, "other_bonds_since_the_reactants": "Ru53–H72, Ru55–C71, Ru60–C67, Ru60–C68, Ru62–C69 and Ru62–C70 formed"}, {"state": "the settled product", "bonded_neighbours_Å": {"Ru59": "H72 1.80, 8 Ru at 2.53 to 2.72", "Ru61": "N65 2.10, 8 Ru at 2.56 to 2.78", "N65": "H73 1.02, C66 1.40, Ru61 2.10, Ru53 2.16", "H72": "Ru59 1.80, Ru57 1.83"}, "bader_charges_e": {"Ru59": 0.06, "Ru61": 0.14, "N65": -1.15, "H72": -0.3}, "moments_muB": {"cell": -0.23, "Ru59": -0.29, "Ru61": 0.16, "N65": 0.0, "H72": 0.0}, "work_function_eV": 3.97, "dipole_e_Å": 0.46}], "notes_on_the_results": {"doubts": ["The program warned of the electronic state or energy of the settled product (unconfirmed state)."]}}], "rates": {"about": "Rates are by transition-state theory, from each named method's energies on r²SCAN+rVV10's structures, with a value for each temperature. The spread is the range of the methods' logarithms. rev-vdW-DF2 and optB88-vdW are close kin, so their agreement shows little. Gases are ideal, with their translation, rigid rotation, symmetry number and spin. Calculated vibrations are r²SCAN+rVV10's harmonic ones, of the whole molecule and of the surface's light atoms that it engages. A small imaginary one counts as real, and any under 50 cm⁻¹ is raised to that. Estimated vibrations come from a rule of ours, which turns a gas's rigid motions into soft vibrations and is fitted to calculated ones, so their prefactors are only typical ones. On 919 calculated states, most of them outside that fit, it misses the free energy's thermal part by 12% on average (about 13-fold in a rate at 280 °C), and by far more with bulky ligands, so it's shifted to match a like calculated state where there is one. Every site is taken to cover 0.2 nm², to match the calculated one, to ignore its neighbours and to trap each molecule that strikes it while it's empty. Desorption follows from that by detailed balance. “At once” marks a constant over kT/h, about 10¹³ s⁻¹, where this theory fails and no spread is given. A reaction's rate is how fast an unreacted site is converted for good, if that were its only reaction. A product can fall back until its by-product leaves, or until a further step uses it up, which is assumed to take a second. Only the time that a site spends unreacted is counted, so a rate can exceed that step's. An H atom that splits off an arriving molecule on a metal is assumed not to return. The rate includes the wait for a molecule, so it can't exceed the collisions, and methods that all reach that limit may still differ on the barrier. Tunnelling, other conformers and a weakly bound molecule's free gliding are left out, so the spread isn't the whole error. These are single steps on an ideal face, and not rates of growth.", "celsius": [150, 250, 350, 450], "gas_pressure_Pa": 10, "log10_collisions_with_a_site_per_second": [4.4, 4.4, 4.3, 4.3], "the_whole_molecule": {"vibrations": "calculated", "entropy_of_adsorption_J_per_mol_K_at_250_C_and_1_bar": -214, "desorption": {"log10_prefactor_per_second_at_250_C": 19.3, "arrhenius_activation_energy_eV_at_250_C": {"r²SCAN+rVV10": 3.15, "rev-vdW-DF2": 2.87, "optB88-vdW": 2.61}, "log10_rate_constant_per_second": {"r²SCAN+rVV10": [-18.2, -11.0, -6.2, -2.7], "rev-vdW-DF2": [-14.9, -8.3, -3.9, -0.7], "optB88-vdW": [-11.8, -5.8, -1.8, 1.1], "spread": [6.4, 5.2, 4.4, 3.8]}}, "log10_share_of_sites_taken_if_it_did_not_react": {"r²SCAN+rVV10": [0.0, 0.0, 0.0, 0.0], "rev-vdW-DF2": [0.0, 0.0, 0.0, 0.0], "optB88-vdW": [0.0, 0.0, 0.0, 0.0], "spread": [0.0, 0.0, 0.0, 0.0]}}, "reactions": [{"equation": "aniline → C₆H₆N* + H*, by C–H scission", "note": "By r²SCAN+rVV10 at 450 °C its H could return within a second, so its rate holds only if that H is carried off.", "vibrations": "calculated", "over_its_transition_state_from_the_bound_molecule": {"log10_prefactor_per_second_at_250_C": 13.1, "arrhenius_activation_energy_eV_at_250_C": {"r²SCAN+rVV10": 0.18, "rev-vdW-DF2": 0.17, "optB88-vdW": 0.26}, "log10_rate_constant_per_second": {"r²SCAN+rVV10": [10.9, 11.3, 11.6, 11.8], "rev-vdW-DF2": [11.1, 11.5, 11.8, 11.9], "optB88-vdW": [10.0, 10.6, 11.0, 11.3], "spread": [1.1, 0.9, 0.8, 0.6]}}, "log10_reverse_rate_constant_per_second": {"r²SCAN+rVV10": [4.5, 6.1, 7.2, 8.0], "rev-vdW-DF2": [5.0, 6.5, 7.6, 8.3], "optB88-vdW": [4.8, 6.4, 7.4, 8.2], "spread": [0.5, 0.4, 0.4, 0.3]}, "log10_chance_that_a_colliding_molecule_reacts_before_it_leaves": {"r²SCAN+rVV10": [0.0, 0.0, 0.0, 0.0], "rev-vdW-DF2": [0.0, 0.0, 0.0, 0.0], "optB88-vdW": [0.0, 0.0, 0.0, 0.0], "spread": [0.0, 0.0, 0.0, 0.0]}, "log10_rate_per_site_per_second_if_it_were_the_only_reaction": {"r²SCAN+rVV10": [4.4, 4.4, 4.3, 4.3], "rev-vdW-DF2": [4.4, 4.4, 4.3, 4.3], "optB88-vdW": [4.4, 4.4, 4.3, 4.3], "spread": [0.0, 0.0, 0.0, 0.0]}}, {"equation": "aniline → NHPh* + H*, by N–H scission", "vibrations": "calculated and estimated", "over_its_transition_state_from_the_bound_molecule": {"log10_prefactor_per_second_at_250_C": 13.1, "log10_rate_constant_per_second": {"r²SCAN+rVV10": [3.5, 5.3, 6.6, 7.5], "rev-vdW-DF2": [4.2, 5.9, 7.1, 7.9], "optB88-vdW": [3.7, 5.5, 6.7, 7.6], "spread": [0.7, 0.6, 0.5, 0.4]}}, "log10_rate_per_site_per_second_if_it_were_the_only_reaction": {"r²SCAN+rVV10": [3.5, 4.3, 4.3, 4.3], "rev-vdW-DF2": [4.0, 4.4, 4.3, 4.3], "optB88-vdW": [3.7, 4.3, 4.3, 4.3], "spread": [0.5, 0.1, 0.0, 0.0]}}]}, "notes_on_the_results": {"doubts": ["In r²SCAN+rVV10 this slab is slightly lower with weak magnetic moments, which are probably an artefact of the functional."]}, "run_times": ["placing of the adsorbate's starts, by geometry alone: 2 s on 4 vCPUs (AMD EPYC).", "relaxations with a learned potential, and not DFT, 2 runs (78 atoms): 2 to 42 s each on one shared H100.", "anneals by molecular dynamics, and relaxations with a learned potential, and not DFT, 3 runs (78 atoms): 59 to 63 s each on one shared H100.", "search for poses with the learned potential PET-MAD-S 1.6.0 and D3 (78 atoms): 1,317 s on 16 vCPUs (AMD EPYC).", "r²SCAN+rVV10 relaxation, with the learned potential PET-MAD choosing the steps, 9 runs (64 to 78 atoms): 280 to 4,083 s each on 16 vCPUs (AMD EPYC, Intel Xeon).", "r²SCAN+rVV10 single point, with a search for lower electronic states, 10 runs (64 to 78 atoms): 496 to 5,234 s each on 16 vCPUs (AMD EPYC, Intel Xeon).", "r²SCAN+rVV10 relaxation of a molecule in the DFT code, with the learned potential PET-MAD choosing the steps (14 atoms): 25 s on 8 vCPUs (AMD EPYC).", "r²SCAN+rVV10 single point of a molecule in the DFT code, with a search for lower electronic states (14 atoms): 47 s on 8 vCPUs (AMD EPYC).", "search for the step's paths with the learned potential PET-MAD and D3(BJ), 2 runs (78 atoms): 851 to 1,496 s each on 16 vCPUs (AMD EPYC).", "r²SCAN+rVV10 search for saddles and their ends in the DFT code, with the learned potential PET-MAD choosing the steps, 2 runs (78 atoms): 4,461 to 5,126 s each on 32 vCPUs (AMD EPYC).", "rev-vdW-DF2 single point of a molecule in the DFT code, with a search for lower electronic states (14 atoms): 17 s on 8 vCPUs (AMD EPYC).", "optB88-vdW single point of a molecule in the DFT code, with a search for lower electronic states (14 atoms): 16 s on 8 vCPUs (AMD EPYC).", "RPBE single point of a molecule in the DFT code, with a search for lower electronic states (14 atoms): 9 s on 8 vCPUs (AMD EPYC).", "rev-vdW-DF2 single point, with a search for lower electronic states, 3 runs (64 to 78 atoms): 235 to 465 s each on 16 vCPUs (AMD EPYC).", "optB88-vdW single point, with a search for lower electronic states, 3 runs (64 to 78 atoms): 335 to 908 s each on 16 vCPUs (AMD EPYC, Intel Xeon).", "RPBE single point, with a search for lower electronic states, 3 runs (64 to 78 atoms): 274 to 1,105 s each on 16 vCPUs (AMD EPYC, Intel Xeon).", "rev-vdW-DF2 single points on 3 structures in the DFT code, with a search for lower electronic states, 2 runs (78 atoms): 855 to 2,575 s each on 16 vCPUs (AMD EPYC, Intel Xeon).", "optB88-vdW single points on 3 structures in the DFT code, with a search for lower electronic states, 2 runs (78 atoms): 1,034 to 3,177 s each on 16 vCPUs (AMD EPYC, Intel Xeon).", "RPBE single points on 3 structures in the DFT code, with a search for lower electronic states, 2 runs (78 atoms): 931 to 1,441 s each on 16 vCPUs (AMD EPYC, Intel Xeon).", "r²SCAN+rVV10 force constants by finite differences in the DFT code, 5 runs (64 to 78 atoms): 1,112 to 22,909 s each on 16 vCPUs (AMD EPYC, Intel Xeon).", "r²SCAN+rVV10 force constants by finite differences in the DFT code (14 atoms): 442 s on 8 vCPUs (AMD EPYC)."]}